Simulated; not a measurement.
{"formula": "Ag4Bi2O5", "space_group": "Pnna", "property": "Seebeck coefficient against doping and temperature", "of": {"carriers": "holes"}, "method": {"name": "Boltzmann equation at a constant relaxation time, on HSE06's bands without spin–orbit coupling, as our own script fitted them to its levels and r²SCAN's", "program": "The DFT code and BoltzTraP2 26.3.1", "known_error": "In our only tests with gaps over 1 eV in r²SCAN, on three oxides and TiCoSb, whose gaps reach 2.2 eV, it fell short of all 14 measured coefficients, typically by a third. Those tests were with spin–orbit coupling."}, "notes": ["BoltzTraP2 interpolated the bands from 153 k-points that symmetry leaves distinct, and misses further points near the edges by about 2 meV.", "Each mass is that of one parabolic band with as many holes and the same conductivity or Seebeck coefficient.", "The values without an axis are for grains of all orientations side by side.", "While one sign of carrier conducts, the coefficient depends on how the relaxation time changes with energy, and not on its length. The second set of values has scattering in proportion to the density of states, which in doped crystals missed measurements by more, nearly always falling short, and sometimes had the wrong sign.", "Doping only moves the Fermi level in the static crystal's bands, which is crude at 10²¹ per cm³. Phonon drag and polarons are left out, and whether the crystal can be so doped or so heated isn't calculated.", "The remaining notes are on the crystal's structure and ground state.", "r²SCAN puts Cu's and Ag's filled d levels too high, so such a compound's gap is typically 0.8 to 1.5 eV too narrow, and can close."], "caution": "Some of these results are doubtful; see the notes after them.", "values": {"net_doping_per_cm3": [1e+18, 1e+19, 1e+20, 1e+21], "seebeck_coefficient_microvolt_per_K": {"300 K": [662, 464, 272, 108], "600 K": [754, 556, 358, 168], "900 K": [794, 596, 398, 202]}, "seebeck_coefficient_with_scattering_by_density_of_states_microvolt_per_K": {"300 K": [571, 374, 182, 35], "600 K": [699, 501, 306, 138], "900 K": [766, 568, 371, 187]}, "seebeck_coefficient_by_axis_microvolt_per_K": {"a": {"300 K": [637, 439, 246, 77], "600 K": [732, 534, 336, 149], "900 K": [780, 581, 384, 191]}, "b": {"300 K": [674, 477, 286, 127], "600 K": [771, 573, 376, 185], "900 K": [812, 614, 415, 220]}, "c": {"300 K": [685, 487, 294, 122], "600 K": [762, 563, 365, 170], "900 K": [793, 595, 396, 198]}}, "conductivity_over_relaxation_time_1e18_per_ohm_m_s": {"300 K": [0.011, 0.11, 1.1, 7.5], "600 K": [0.0063, 0.063, 0.62, 5.2], "900 K": [0.0046, 0.046, 0.46, 4.1]}, "conductivity_over_relaxation_time_by_axis_1e18_per_ohm_m_s": {"a": {"300 K": [0.014, 0.14, 1.3, 7.5], "600 K": [0.0064, 0.064, 0.62, 4.7], "900 K": [0.0043, 0.043, 0.42, 3.6]}, "b": {"300 K": [0.0084, 0.084, 0.8, 6.0], "600 K": [0.0052, 0.052, 0.51, 4.5], "900 K": [0.0042, 0.042, 0.41, 3.8]}, "c": {"300 K": [0.012, 0.12, 1.1, 9.0], "600 K": [0.0073, 0.073, 0.72, 6.2], "900 K": [0.0054, 0.054, 0.54, 4.9]}}, "fermi_level_below_the_valence_band_top_eV": {"300 K": [-0.14, -0.08, -0.01, 0.06], "600 K": [-0.35, -0.23, -0.11, 0.02], "900 K": [-0.57, -0.39, -0.21, -0.02]}, "conductivity_mass_in_electron_masses": {"300 K": [2.5, 2.5, 2.6, 3.8], "600 K": [4.5, 4.5, 4.6, 5.5], "900 K": [6.1, 6.1, 6.2, 6.8]}, "seebeck_mass_in_electron_masses": {"300 K": [3.7, 3.7, 3.8, 4.0], "600 K": [3.8, 3.8, 3.8, 3.6], "900 K": [3.4, 3.4, 3.4, 3.3]}, "highest_power_factor_over_relaxation_time_1e10_W_per_m_K2_s": {"300 K": 11, "600 K": 15, "900 K": 17}, "doping_at_that_power_factor_per_cm3": {"300 K": 4e+20, "600 K": 8e+20, "900 K": 1e+21}, "seebeck_coefficient_at_that_power_factor_microvolt_per_K": {"300 K": 169, "600 K": 186, "900 K": 202}, "gap_of_these_bands_eV": 2.84}, "structure": {"cell": {"a": 14.286, "b": 5.836, "c": 8.73}, "sites": [["Ag", "4c", 0.25, 0, 0.0632], ["Ag", "4d", 0.748, 0.25, 0.25], ["Ag", "8e", 0.0795, 0.511, 0.6427], ["Bi", "8e", 0.1114, 0.5039, 0.0845], ["O", "4c", 0.25, 0, 0.563], ["O", "8e", 0.0444, 0.0536, 0.6271], ["O", "8e", 0.115, 0.6359, 0.4185]], "relaxed_in": "r²SCAN", "starting_structure": "a measured one from the Crystallography Open Database"}, "ground_state": {"method": "r²SCAN", "program": "dft", "energy_above_hull_meV_per_atom": 6, "magnetic_order": "none"}, "notes_on_the_results": {"notes": ["The bands are r²SCAN's, corrected by a fit to HSE06's own levels at 46 k-points. Near the edges the fit misses a point that is left out of it by about 8 meV, on average.", "The bands have a gap of 2.84 eV, against a gap of 2.03 eV in r²SCAN.", "Within 0.3 eV of their top, the valence bands have maxima at the zone-boundary point k = (0, 0.5, 0.5) (one valley, shared by 2 bands), at a point near k = (0, 0.35, 0) (2 valleys, 0.04 eV lower), at the zone-boundary point k = (0, 0.5, 0) (one valley, 0.09 eV lower) and at Γ (one valley, 0.16 eV lower). Here k is in the reciprocal axes of the conventional cell. Near the valence band's top the fit misses one of HSE06's own levels by 29 meV, so a valley there may be only the fit's, and the holes' masses and coefficients may be well off. Valleys with a barrier of under 15 meV between them count as one.", "These bands leave out spin–orbit coupling, which in so large a cell could need more than the 108 GiB of memory that we gave a run. It would change the coefficient wherever it splits or moves a band's edge, and may well split the holes', which several bands share. In the DFT code's r²SCAN, the bands have a gap of 1.94 eV with it, and a gap of 2.03 eV without.", "The highest power factor is sought among the dopings of 10¹⁷ to 10²¹ per cm³ that give the coefficient the carriers' own sign, and leave the Fermi level within 0.5 eV of the gap. At 900 K it is still rising at one of those limits."]}, "run_times": {"this_property": ["r²SCAN single point with band energies, 8 runs (44 atoms, 12 k-points): from 13 s (bands at 4 k-points) to 70 s (bands at 58 k-points) on 16 vCPUs (AMD EPYC), summing to 3.9 min.", "Gaussian-process model of a hybrid's correction to the bands, 4 runs: 2 to 3 s each on 4 vCPUs (AMD EPYC), summing to 10 s.", "HSE06 single point with band energies, 7 runs (44 atoms, 6 k-points, bands at 6 k-points, light settings): 38 to 49 s each on 32 vCPUs (AMD EPYC), summing to 5.0 min.", "BoltzTraP2, band interpolation and Boltzmann transport (44 atoms, 32 bands, 153 irreducible k-points): 9 s on 4 vCPUs (AMD EPYC).", "BoltzTraP2, band interpolation and search for valleys (44 atoms, 32 bands, 153 irreducible k-points): 5 s on 4 vCPUs (AMD EPYC).", "Together these used 3.7 vCPU-hours."]}}